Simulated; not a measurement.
{"formula": "KF·2H2O", "space_group": "Pmc2_1", "property": "self-trapping of a carrier as a small polaron", "of": {"carrier": "electron"}, "method": {"name": "r²SCAN+rVV10 supercell at one k-point, searched from several distortions in PBEsol, with the carrier's self-interaction avoided by taking its energy from an orbital of the distorted, neutral cell and its forces from a run with a twentieth of it", "program": "VASP 6.6.1, with our DFT code for the permittivities", "known_error": "In 34 cases in oxides and halides, of which only three were free holes, it agreed with measurement on whether a carrier traps itself."}, "notes": ["A starting distortion around a single atom was calculated for K, and for no other element.", "Only a few of the crystal's bonds and sites were distorted, so a trap elsewhere isn't ruled out.", "The remaining notes are on the crystal's structure and ground state.", "The gap in r²SCAN+rVV10 is typically 20 to 30% too narrow, by our tests."], "values": {"trapping_energy_eV": 0.0}, "structure": {"cell": {"a": 4.054, "b": 5.099, "c": 8.654}, "sites": [["K", "2a", 0, 0.1093, 0], ["O", "2a", 0, 0.3009, 0.2903], ["O", "2b", 0.5, 0.2068, 0.6048], ["H", "2b", 0.5, 0.2739, 0.7106], ["H", "2b", 0.5, 0.3621, 0.5386], ["H", "4c", 0.1906, 0.4054, 0.3228], ["F", "2b", 0.5, 0.4028, 0.893]], "relaxed_in": "r²SCAN+rVV10", "starting_structure": "a calculated one from the Materials Project"}, "ground_state": {"method": "r²SCAN+rVV10", "program": "our DFT code", "energy_above_hull_meV_per_atom": 0, "magnetic_order": "none"}, "notes_on_the_results": {"notes": ["The supercell has 64 atoms, and its images lie 9.6 Å apart. In that cell, at one mean-value k-point, away from Γ, VASP relaxed two starting distortions with PBEsol, in which none bound the electron, and then the likeliest of them with r²SCAN+rVV10. In r²SCAN+rVV10, at that k-point, the undistorted cell's lowest empty orbital is 47% on K, 32% on O, 11% on F and 10% on H, counting only what lies within spheres about the atoms, which would miss much of it if it is s-like.", "No self-trapped electron was found. From the likeliest starting structure it spread too far to count as localised in both functionals, even when the forces that it exerts on the atoms were artificially increased. So the trapping energy is given as 0. A large polaron, wider than the cell, isn't ruled out."]}, "run_times": {"this_property": ["Our DFT code, r²SCAN single point, 2 runs (16 atoms): 8 s (48 k-points) and 15 s (210 k-points) on 4 vCPUs (AMD EPYC).", "Our DFT code, r²SCAN single point with band energies (16 atoms, 48 k-points, bands at 85 k-points): 7 s on 16 vCPUs (AMD EPYC).", "Our DFT code, r²SCAN single point with band energies, 2 runs (16 atoms, 48 k-points): 8 s (bands at 8 k-points) and 10 s (bands at 16 k-points) on 4 vCPUs (AMD EPYC).", "Our DFT code, r²SCAN DFPT Γ-point phonons, permittivity and Born charges with their ground state (16 atoms, 48 k-points, further k-points of its own for the field's response): 39 s on 4 vCPUs (AMD EPYC 9R45)."]}}